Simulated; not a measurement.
{"formula": "Mg4GeS6", "space_group": "Cc", "property": "band gap", "method": {"name": "HSE06, without phonons or spin–orbit coupling, but for the values that name the coupling", "program": "dft", "known_error": "In our tests on 150 semiconductors to which it gave 1 to 4 eV, HSE06 missed the measured gap by 0.3 eV on average, and was up to about 1 eV too narrow in ionic ones."}, "structure": {"cell": {"a": 12.186, "b": 6.945, "c": 12.245, "beta": 110.26}, "sites": [["Mg", "4a", 0, 0.089, 0], ["Mg", "4a", 0.136, 0.3137, 0.3494], ["Mg", "4a", 0.3235, 0.385, 0.691], ["Mg", "4a", 0.3465, 0.1123, 0.0003], ["Ge", "4a", 0.0708, 0.2213, 0.7514], ["S", "4a", 0.123, 0.4786, 0.6768], ["S", "4a", 0.1395, 0.0423, 0.2034], ["S", "4a", 0.145, 0.2721, 0.9405], ["S", "4a", 0.3243, 0.2401, 0.5069], ["S", "4a", 0.3799, 0.2705, 0.1913], ["S", "4a", 0.4528, 0.2811, 0.887]], "relaxed_in": "r²SCAN", "starting_structure": "a calculated one from the Alexandria database"}, "values": {"band_gap_eV": 3.18, "gap_type": "direct", "valence_top_at": "Γ", "conduction_bottom_at": "Γ", "least_direct_gap_eV": 3.18, "band_gap_with_spin_orbit_eV": 3.18}, "ground_state": {"method": "r²SCAN", "program": "dft", "energy_above_hull_meV_per_atom": 60, "band_gap_eV": 2.53, "magnetic_order": "none"}, "notes_on_the_results": {"notes": ["Spin–orbit coupling doesn't change the gap in r²SCAN on this structure, and so is taken not to change HSE06's."]}, "run_times": {"this_property": ["HSE06 single point with band energies (22 atoms, 24 k-points, bands at 2 k-points): 40 s on 32 vCPUs (AMD EPYC).", "r²SCAN+SOC single point with band energies (22 atoms, 24 k-points, with a search for the band edges over many further k-points): 2.0 min on 16 vCPUs (AMD EPYC).", "Together these used 54 vCPU-minutes.", "Of these, the runs added for a study of the band edges with spin–orbit coupling (methods run: r²SCAN+SOC) used 33 vCPU-minutes.", "A calculation may also rest on runs that weren't added for it."]}}